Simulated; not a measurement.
{"formula": "Ni2PtAl3", "space_group": "P-3m1", "property": "orbital make-up of the electronic states", "method": {"name": "r²SCAN, with Löwdin's projections of the states", "program": "our DFT code", "known_error": "In our tests on 61 crystals, our DFT code and VASP agreed within 0.05 eV on a centre and 1 point on a share nine times in ten, but another choice of orbitals often changes a share by 10 to 60% of itself, and typically moves a centre by 0.1 eV, or by 0.3 for an early metal's d and 0.7 for a metal's p."}, "notes": ["Our DFT code projects the states on free atoms' orbitals, made orthogonal by Löwdin's method, and our own script averages over energy, so counts and shares are approximate.", "A shell's centre is the mean energy of the middle 80% of its filled states, over all its element's atoms, and its marks are the means around their 10% and 90% points. Its count includes its share of the bonds, so a formally empty shell has one too.", "Energies are from the Fermi level, and states are counted down to −12 eV, or −17 for Al 3p. A shell may have gaps between its marks, so its centre is a mean and needn't be a level. Weight in a distant band can pull a mark far out, and the centre too.", "Densities of states are of both spins, and are converged to about 5%, except beside narrow peaks and in dips. Those at the Fermi level are averaged over about 0.1 eV, so beside a steep edge they take in its tail.", "The rest of the states lies in shells that aren't named, such as most elements' outer s, or in no orbital, as between the atoms. Most metals' empty p shells aren't projected on, so their neighbours' counts and shares take in part of that weight.", "These states are calculated without spin–orbit coupling, which would split Pt 5d."], "values": {"filled_shells": {"Ni 3d": {"electrons_per_atom": 9.0, "centre_eV": -2.22, "lower_mark_eV": -3.9, "upper_mark_eV": -0.9}, "Pt 5d": {"electrons_per_atom": 9.1, "centre_eV": -4.88, "lower_mark_eV": -6.8, "upper_mark_eV": -2.3}, "Al 3p": {"electrons_per_atom": 2.3, "centre_eV": -4.82, "lower_mark_eV": -8.8, "upper_mark_eV": -1.3}}, "states_at_the_fermi_level_per_eV_per_atom": 0.38, "mean_states_per_eV_per_atom_in_ranges_from_the_fermi_level": {"−1.5 to 0 eV": 0.46, "−0.3 to 0 eV": 0.43, "0 to 0.3 eV": 0.34, "0 to 1.5 eV": 0.25}, "shares_at_the_fermi_level_percent": {"Ni 3d": 44, "Al 3p": 31, "Pt 5d": 11, "the rest": 15}, "states_at_the_fermi_level_per_eV_per_atom_of_its_element": {"Ni 3d": 0.49, "Pt 5d": 0.24, "Al 3p": 0.23}}, "structure": {"cell": {"a": 4.153, "c": 10.204}, "sites": [["Ni", "1a", 0, 0, 0], ["Ni", "1b", 0, 0, 0.5], ["Ni", "2d", "1/3", "2/3", 0.1635], ["Pt", "2d", "1/3", "2/3", 0.6695], ["Al", "2c", 0, 0, 0.2399], ["Al", "2d", "1/3", "2/3", 0.4169], ["Al", "2d", "1/3", "2/3", 0.9242]], "relaxed_in": "r²SCAN", "starting_structure": "a calculated one from the Alexandria database"}, "ground_state": {"method": "r²SCAN", "program": "our DFT code", "energy_above_hull_meV_per_atom": 33, "magnetic_order": "none"}, "notes_on_the_results": {"notes": ["Within 1.5 eV of the Fermi level the density of states, per eV and atom and averaged over about 0.1 eV, is highest (0.97) at −0.65 eV. It stays above half of that from −0.83 to −0.23 eV. Within 1.5 eV of the Fermi level it is lowest (0.18) at the upper end of that range."]}, "run_times": {"this_property": ["Our DFT code, r²SCAN single point with density of states (12 atoms, 400 k-points, 2,268-point k-mesh for the density of states): 17 s on 16 vCPUs (AMD EPYC)."]}}